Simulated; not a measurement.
{"formula": "YCuSe2", "space_group": "P2/m", "property": "doping limits", "method": {"name": "r²SCAN supercells of the charged native defects, at one k-point, corrected for their size, and set against HSE06's band edges", "program": "VASP 6.6.1, with our DFT code for the band edges and the permittivity, and pydefect 0.10.1 for the correction", "known_error": "Where two crystals' limits differed by 0.75 eV or more, the one with the lower value had reached the higher measured carrier density in 26 of 26 p-type pairs, mostly against three oxides, and 36 of 47 n-type ones, and in wide gaps the limits can be too hopeful by 0.7 eV or more."}, "notes": ["The limits are from vacancies of Y, Cu and Se; interstitial Y, Cu and Se; the antisites Se on Y, Se on Cu, Y on Se, Y on Cu, Cu on Se and Cu on Y. Net charges are in brackets, with any spin. With its electrons paired, each is taken at its usual charges, or, if it has none, at growing charges of both signs, up to one that is too great for it, and beyond 4 only as far as its ions' full charges lead. Unpaired electrons are tried where one of those states has a level for them. A listed state needn't be the defect's stable one anywhere in the gap, and at a high charge may include carriers that the host traps beside it. The supercell has 48 atoms, and its images lie 9.5 Å apart. There, at one mean-value k-point, away from Γ, VASP relaxed 93 defect structures with PBEsol, and then, with r²SCAN, each defect's best at each charge that it held. A relaxation stops, often at its first step in the second functional, once it is predicted to gain under 4 meV more in the first or 8 meV in the second, and that gain is counted. One that runs out of steps may have up to 50 meV left. The size correction (after Kumagai and Oba) uses a static permittivity of 11.6 to 17.1 by axis.", "A limit is the Fermi level at which the first of these native defects costs nothing, and says nothing of whether a dopant dissolves or is shallow.", "The remaining notes are on the crystal's structure and ground state.", "r²SCAN puts Cu's and Ag's filled d levels too high, so such a compound's gap is typically 0.6 to 1.1 eV too narrow, and can close."], "caution": "Some of these results are doubtful; see the notes after them.", "values": {"host_band_gap_eV": 1.61, "p_type_limit_above_valence_band_eV": 0.31, "n_type_limit_below_conduction_band_eV": 0.75, "growth_for_these_limits": "the only one that competing phases leave"}, "structure": {"cell": {"a": 6.448, "b": 4.07, "c": 7.048, "beta": 91.22}, "sites": [["Y", "1a", 0, 0, 0], ["Y", "1f", 0, 0.5, 0.5], ["Cu", "2m", 0.3663, 0, 0.3397], ["Se", "2m", 0.2532, 0, 0.6718], ["Se", "2n", 0.2557, 0.5, 0.1711]], "relaxed_in": "r²SCAN", "starting_structure": "a calculated one from the Alexandria database"}, "ground_state": {"method": "r²SCAN", "program": "our DFT code", "energy_above_hull_meV_per_atom": 7, "magnetic_order": "none"}, "notes_on_the_results": {"notes": ["Aligned by the mean electrostatic potential, HSE06's valence-band top lies 0.48 eV below r²SCAN's, and its conduction-band bottom 0.07 eV above r²SCAN's, whose gap is 1.05 eV with the supercell's settings. The chemical potentials are bounded by the crystal's competing phases, calculated in our DFT code with r²SCAN at 0 K. Any lower form of its own formula is ignored. These energies put the crystal 7 meV per atom above its competing phases of other formulas, which is within the functional's error, so it is taken as level with them, which narrows the chemical potentials' range or fixes them.", "p-type limit: 0.31 eV, counted from the valence-band top into the gap. With the Fermi level there, interstitial Cu (+) costs nothing. This is with chemical potentials, counted from the elements at 0 K, of −4.78 eV for Y, 0.00 eV for Cu and −0.48 eV for Se, in equilibrium with elemental Cu, solid Cu₃Se₂ from the Materials Project and solid Y₂Se₃ from the Materials Project.", "In that growth, with the Fermi level at the valence-band top, the formation energies, in the order in which the donors would pin it, are −0.31 eV for interstitial Cu (+), 0.94 eV for interstitial Y (3+), 1.32 eV for Y on Cu (2+), 2.00 eV for Cu on Se (3+), 1.79 eV for the Se vacancy (2+), 1.82 eV for interstitial Y (2+, spin 1/2), 4.85 eV for Y on Se (5+), 4.57 eV for Y on Se (4+, spin 1/2), 2.58 eV for Cu on Se (2+, spin 1/2), 4.09 eV for Y on Se (3+), 2.01 eV for Se on Y (+), 4.77 eV for Y on Se (2+, spin 1/2), 2.55 eV for Cu on Se (+), 2.70 eV for the Se vacancy (+, spin 1/2), 2.74 eV for Y on Cu (+, spin 1/2) and 5.46 eV for Y on Se (+). Where a defect costs more at a greater charge, by these energies it never takes that charge with the Fermi level in the gap. Interstitial Cu (+) has 4 Se at 2.44 to 2.50 Å.", "n-type limit: 0.75 eV, counted from the conduction-band bottom into the gap. With the Fermi level there, the Cu vacancy (−) costs nothing. This is in the same growth.", "In that growth, with the Fermi level at the conduction-band bottom, the formation energies, in the order in which the acceptors would pin it, are −0.75 eV for the Cu vacancy (−), −1.43 eV for the Y vacancy (3−), −0.95 eV for Cu on Y (2−), −0.23 eV for the Y vacancy (2−, spin 1/2), 0.30 eV for Se on Y (3−), 0.72 eV for Se on Y (2−, spin 1/2), 1.44 eV for Se on Y (4−, spin 1/2), 0.37 eV for Cu on Y (−, spin 1/2), 2.56 eV for Se on Y (5−), 2.65 eV for interstitial Se (2−), 1.34 eV for Se on Y (−), 3.96 eV for the Se vacancy (2−), 2.85 eV for interstitial Se (−, spin 1/2), 3.54 eV for the Se vacancy (−, spin 1/2), 3.56 eV for Cu on Se (−) and 9.20 eV for Y on Se (−). Where a defect costs more at a greater charge, by these energies it never takes that charge with the Fermi level in the gap. For a lower form of Y on Se (−) there is only a rough estimate from PBEsol, by which it would pin the Fermi level later. Around the Cu vacancy (−), its 4 nearest Se (at first 2.46 Å away) move about 0.05 Å outwards, and its nearest Cu (at first 2.81 Å away) moves about 0.05 Å inwards.", "Se on Y (3+), Se on Y (2+), Se on Cu (3+), Se on Cu (+) and Se on Cu (2+) are left out, since each doesn't hold that charge here, and takes electrons from the valence band or from distant atoms. Y on Se (3−), Y on Se (2−), Cu on Se (3−) and Cu on Se (2−) are left out, since each doesn't hold that charge here, and gives electrons to the conduction band or to distant atoms. Whether a defect holds a charge was tested only in PBEsol or r²SCAN, so a state that is left out might be held with the Fermi level between r²SCAN's band edge and HSE06's. The p-type limit lies beyond r²SCAN's own band edge, so such a state could pin the Fermi level sooner. A hole or an electron in a wide orbital that is made of a band's own states is taken to move with that band's edge from r²SCAN to HSE06. The formation energies above include that change, which is 0.48 eV for the Y vacancy (2−, spin 1/2), 0.14 eV for Se on Y (5−), 0.07 eV for Se on Y (4−, spin 1/2), 0.14 eV for Y on Se (−) and 0.48 eV for Cu on Y (−, spin 1/2).", "Another form of this crystal is 4 meV per atom lower, so this one may be unstable to a distortion that this supercell can't hold."]}, "run_times": {"this_property": ["Our DFT code, r²SCAN single point (8 atoms, 48 k-points): 9 s on 4 vCPUs (Intel Xeon).", "Our DFT code, HSE06 single point with band energies (8 atoms, 105 k-points, bands at 3 k-points): 3.4 min on 16 vCPUs (Intel Xeon).", "Our DFT code, r²SCAN single point with band energies (8 atoms, 96 k-points, bands at 4 k-points): 24 s on 4 vCPUs (Intel Xeon).", "Our DFT code, r²SCAN DFPT Γ-point phonons, permittivity and Born charges with their ground state (8 atoms, 128 k-points, 432-point k-mesh for the density and further k-points of its own for the field's response): 4.1 min on 16 vCPUs (Intel Xeon).", "pydefect, finite-size charge corrections, 125 runs: 1 to 4 s each on 4 vCPUs, summing to 5.3 min.", "Its runs, timed or not, include those on the perfect crystal, and any on an element, but not those behind its hull of competing phases."]}}